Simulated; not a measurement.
{"formula": "Au5Sn", "space_group": "Cmmm", "property": "Bader charges", "method": {"name": "r²SCAN, with Bader's analysis of the density", "program": "our DFT code", "known_error": "In our tests on over 100 crystals, our DFT code's and VASP's mean charges of an element differed by 0.01 e in the median, and by about 0.3 e at most, in perchlorates, where our DFT code's match a calculation with all the electrons."}, "notes": ["Sites are numbered by element in the order of the structure's list, and are given only where an element's atoms differ by 0.05 e or more.", "A Bader charge is not an oxidation state: in a salt it's usually smaller, and in an alloy it also counts how the atoms share the space.", "Our own script averages the atoms' charges, and gives any maximum of the density on a bond between two like atoms of a non-metal or metalloid to those atoms.", "Electrons between the atoms, as in an electride, count as an atom's unless the density has a maximum there.", "The values leave out spin–orbit coupling."], "structure": {"cell": {"a": 4.275, "b": 12.351, "c": 4.195}, "sites": [["Au", "2a", 0, 0, 0], ["Au", "4i", 0, 0.3293, 0], ["Au", "4j", 0, 0.166, 0.5], ["Sn", "2c", 0.5, 0, 0.5]], "relaxed_in": "r²SCAN", "starting_structure": "a calculated one from the Alexandria database"}, "values": {"mean_charges_e": {"Au": -0.17, "Sn": 0.85}, "charges_of_unlike_sites_e": {"Au1": -0.25, "Au2": -0.15, "Au3": -0.15}, "mean_basin_volumes_Å3": {"Au": 18.8, "Sn": 16.9}}, "ground_state": {"method": "r²SCAN", "program": "our DFT code", "energy_above_hull_meV_per_atom": 60, "magnetic_order": "none"}, "notes_on_the_results": {"notes": ["The remaining notes are on the crystal's structure and ground state.", "Another structure of this formula, a measured one (COD 1510571) in space group R32, lies 23 meV per atom below the crystal."]}, "run_times": {"this_property": ["Our DFT code, r²SCAN single point with Bader charges (6 atoms, 768 k-points): 37 s on 4 vCPUs (Intel Xeon)."]}}